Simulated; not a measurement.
{"formula": "Sr2TbAlSe5", "space_group": "Cmc2_1", "property": "point defect", "of": {"defect": "Mg on Al's site"}, "method": {"name": "HSE06 supercell at one k-point, with the atoms held where r²SCAN+rVV10 left them after a search in PBEsol, and corrected for its size", "program": "VASP 6.6.1, with our DFT code for the band gap and the permittivities, and pydefect 0.10.1 for the correction", "known_error": "Only two deep acceptors' levels were checked, which were 0.06 and 0.13 eV deeper than measured; it binds localised holes less deeply than our study in r²SCAN, by up to 2 eV in the widest gaps."}, "notes": ["Charges from +1 to −1 were calculated, in a supercell of 54 atoms whose images lie 11.0 Å apart. There, at one mean-value k-point, away from Γ, VASP relaxed ten defect structures with PBEsol, and then, with r²SCAN+rVV10, the best at each charge that the defect held. A relaxation stops, often at its first step in the second functional, once it is predicted to gain under 4 meV more in the first or 8 meV in the second, and that gain is counted. One that runs out of steps may have up to 50 meV left. The size correction (after Kumagai and Oba) uses a static permittivity of 12.5 to 13.1 by axis.", "This Mg has no valence electron left to give once the defect's charge is −1, so at +1 the further holes are on the host's atoms. Only the nearest neighbours are listed, so longer bonds may be left out.", "The remaining notes are on the crystal's structure and ground state.", "Tb is calculated as trivalent, with its 4f electrons held in the core, so their moment and levels are left out. Its PAW file is pslibrary's, regenerated with an added f projector that was set by agreement with VASP.", "The gap in r²SCAN+rVV10 is usually too narrow, but the 4f levels that are left out, above all Pr's and Tb's, can really lie inside a wide gap, and make the real one narrower still."], "caution": "Some of these results are doubtful; see the notes after them.", "structure": {"cell": {"a": 4.088, "b": 18.367, "c": 12.823}, "sites": [["Sr", "4a", 0, 0.1168, 0], ["Sr", "4a", 0, 0.1248, 0.3561], ["Tb", "4a", 0, 0.2064, 0.655], ["Al", "4a", 0, 0.4425, 0.2549], ["Se", "4a", 0, 0.0423, 0.6505], ["Se", "4a", 0, 0.2941, 0.0053], ["Se", "4a", 0, 0.3166, 0.3137], ["Se", "4a", 0, 0.356, 0.6761], ["Se", "4a", 0, 0.4975, 0.9148]], "relaxed_in": "r²SCAN+rVV10", "starting_structure": "a calculated one from the Alexandria database"}, "values": {"host_band_gap_eV": 2.46, "stable_charges": null, "transition_levels": [{"charges": "+1/-1", "above_valence_band_eV": null, "below_conduction_band_eV": null}]}, "ground_state": {"method": "r²SCAN+rVV10", "program": "our DFT code", "energy_above_hull_meV_per_atom": 8, "magnetic_order_without_4f_moments": "none"}, "notes_on_the_results": {"notes": ["VASP then ran HSE06 on four of the defect's structures and on the perfect cell, with the atoms held. Those are the states that were stable in r²SCAN or might become so, and the hybrid hasn't tested any other charge. The valence-band top is the perfect cell's highest level, moved by r²SCAN's step from its k-point to the true top, and the gap of 2.5 eV is HSE06's by our DFT code. The 4f electrons of Tb are held in the core, so any band edge, level or trapping that they would bring is left out.", "As the Fermi level rises through the gap, the defect's charge seems to go from +1 to −1. (+1/−1) isn't settled: at a charge of 0, the study in r²SCAN, with self-interaction taken out, traps its hole, and the hybrid binds it less than that study does, and by under 0.6 eV if at all, on a structure from that study. Whatever that state's energy, the charges +1 and −1 cross 0.51 eV above the valence-band top and 1.95 eV below the conduction-band bottom, so the acceptor level is at least that deep. The charge of +1 may not be stable at all, since the state at a charge of 0 may lie lower.", "Counting from the valence-band top, the study from r²SCAN+rVV10's energies, in the same gap, has (+1/0) unsettled at 0.32 eV; (0/−1) at 0.56 eV. That study's energy at a charge of 0 isn't plain r²SCAN's, whose self-interaction tends to spread a carrier. The trapped hole's energy is taken from its orbital, as calculated in the same structure without that carrier.", "At a charge of −1, it has 4 Se at 2.48 to 2.67 Å, where Al had 4 Se at 2.33 to 2.46 Å. At a charge of +1, it has 4 Se at 2.52 to 2.65 Å, where Al had 4 Se at 2.33 to 2.46 Å (of which 1 Se is now 3.19 Å away), and lies 1.3 Å off the site, and two Se have formed a bond of 2.44 Å.", "With self-interaction taken out, the study in r²SCAN traps a hole 0.56 eV from the valence-band top, at a charge of 0. Methods can differ by half an eV or more on such a carrier, even on one structure.", "These further numbers aren't settled. A state at a charge of 0 isn't counted, since a carrier is bound less than in r²SCAN with its self-interaction taken out. If it is counted, then by HSE06's own states, at +1, 0 and −1, the metastable (0/−1) lies 0.29 eV above the valence-band top.", "HSE06 often makes so wide a gap too narrow, by a few tenths of an eV or, in the widest, by over 2 eV, so levels may lie further from one edge or both than is given, and one just inside the true gap may be missed."]}, "run_times": {"this_property": ["Our DFT code, r²SCAN single point, 2 runs (18 atoms): 32 s (20 k-points) and 84 s (80 k-points) on 4 vCPUs (Intel Xeon).", "Our DFT code, r²SCAN single point with band energies (18 atoms, 20 k-points, bands at 48 k-points): 29 s on 16 vCPUs (Intel Xeon).", "Our DFT code, r²SCAN single point with band energies, 2 runs (18 atoms): 26 s (20 k-points, bands at 9 k-points) and 61 s (81 k-points, bands at 4 k-points) on 4 vCPUs (Intel Xeon).", "Our DFT code, HSE06 single point (18 atoms, 20 k-points): 3.3 min on 16 vCPUs (Intel Xeon).", "Our DFT code, r²SCAN DFPT Γ-point phonons, permittivity and Born charges with their ground state (18 atoms, 40 k-points, 384-point k-mesh for the field's response in a reduced basis): 40 min on 16 vCPUs (Intel Xeon).", "pydefect, finite-size charge corrections, 19 runs: 2 to 4 s each on 4 vCPUs (AMD EPYC), summing to 53 s.", "Its runs, timed or not, include those on the perfect crystal, and the semilocal search for the defect's structures."]}}